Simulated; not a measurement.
{"formula": "NiPt3Zn4", "space_group": "I4/mmm", "property": "relaxed structure and formation energy", "method": {"name": "r²SCAN", "program": "our DFT code", "known_error": "On alloys and other crystals with few anions or none in our tests, it missed measured formation enthalpies by 0.05 eV per atom and volumes by 1.5% on average. Its competing phases and elements may have used any of our builds. Put on one zero, their energies agreed within 0.13 meV per atom in nine of ten, but about one magnetic run in fifty ended in another state."}, "notes": ["A learned potential took the relaxation's first steps, and DFT finished it. No distortion of lower symmetry was looked for, except any that an order of spins or orbitals brings, so the crystal may be unstable against one.", "The values with spin–orbit coupling rest on a further run, with no atom moved. All the others leave it out. In our tests on six compounds, our DFT code and VASP differed by 0.01 eV per atom on average in the coupling's effect on the formation energy.", "The hull is built from a list of measured and predicted phases of these elements, in the same method. Most of those were relaxed by a learned potential and then loosely by DFT, which in a few left the potential's cell as it was.", "In our tests the cohesive energies of 22 transition metals missed by 0.4 eV per atom on average, and a compound carries its elements' errors in proportion.", "The states at the Fermi level are averaged over about 0.1 eV.", "A label such as Pt1 counts that element's sites, in the structure's order.", "The formation energy is relative to ferromagnetic fcc Ni, fcc Pt and hcp Zn.", "Our list of phases has no other structure of this formula, so none was compared."], "values": {"formation_energy_eV_per_atom": -0.532, "energy_above_hull_meV_per_atom": 10, "cohesive_energy_eV_per_atom": 3.98, "band_gap_eV": 0.0, "states_at_fermi_level_per_eV_per_atom": 0.23, "unenhanced_sommerfeld_coefficient_mJ_per_K2_per_mol_of_atoms": 0.53, "density_g_per_cm3": 13.83, "volume_Å3_per_atom": 13.59, "magnetic_order": "none", "formation_energy_with_spin_orbit_eV_per_atom": -0.509, "band_gap_with_spin_orbit_eV": 0.0, "states_at_fermi_level_with_spin_orbit_per_eV_per_atom": 0.23, "dimensions_of_bonding": 3, "is_polar": false, "nearest_neighbours_Å": {"Ni–Zn": 2.6, "Pt–Zn": 2.6}, "neighbours": {"Ni": "8 Zn at 2.60 Å and 4 Pt at 2.81 Å [cuboctahedron]", "Pt1": "8 Zn at 2.60 Å and 4 Ni at 2.81 Å [cuboctahedron]", "Pt2": "8 Zn (4 at 2.65 and 4 at 2.68 Å) and 4 Pt at 2.81 Å [cuboctahedron]", "Zn": "2 Ni at 2.60 Å, 6 Pt (2 at 2.60, 2 at 2.65 and 2 at 2.68 Å) and 4 Zn at 2.81 Å [cuboctahedron]"}, "shortest_distances_of_other_pairs_Å": {"Ni–Ni": 3.98}, "lowest_mixture_of_other_formulas": [{"formula": "PtZn", "space_group": "P4/mmm", "share_of_atoms": 0.5, "formation_energy_eV_per_atom": -0.632, "structure_is_from": "the Materials Project"}, {"formula": "NiPtZn2", "space_group": "I4/mmm", "share_of_atoms": 0.5, "formation_energy_eV_per_atom": -0.454, "structure_is_from": "OQMD"}], "energy_above_that_mixture_meV_per_atom": 10}, "structure": {"cell": {"a": 3.978, "c": 13.739}, "sites": [["Ni", "2a", 0, 0, 0], ["Pt", "2b", 0, 0, 0.5], ["Pt", "4e", 0, 0, 0.2483], ["Zn", "8g", 0, 0.5, 0.1214]], "relaxed_in": "r²SCAN", "before_relaxation": {"source": "a calculated one from the Alexandria database", "space_group": "I4/mmm", "cell": {"a": 4.005, "c": 14.083}, "sites": [["Ni", "2a", 0, 0, 0], ["Pt", "2b", 0, 0, 0.5], ["Pt", "4e", 0, 0, 0.2486], ["Zn", "8g", 0, 0.5, 0.1217]]}}, "notes_on_the_results": {"notes": ["The relaxed crystal is itself among the listed phases, one from Alexandria.", "No lower state came from starting with parallel or opposed spins."]}, "run_times": {"relaxation_and_ground_state": ["The learned potential PET-OMat, first guess at the structure, which DFT may not use (8 atoms): 7 s on 4 vCPUs (Intel Xeon).", "Our DFT code, r²SCAN single point, 9 runs: from 9 s (8 atoms, 400 k-points, light settings) to 31 s (16 atoms, 196 k-points, spin-polarised, light settings) on 4 vCPUs (AMD EPYC), summing to 2.0 min.", "Our DFT code, r²SCAN single point, 2 runs (16 atoms, spin-polarised, light settings): 15 s (200 k-points) and 21 s (288 k-points) on 16 vCPUs (AMD EPYC).", "Our DFT code, r²SCAN relaxation (8 atoms, 400 k-points, 5 steps): 16 s on 4 vCPUs (AMD EPYC).", "Our DFT code, r²SCAN relaxation (8 atoms, 800 k-points, 5 steps): 11 s on 16 vCPUs (AMD EPYC).", "Our DFT code, r²SCAN single point with band energies (8 atoms, 400 k-points, bands at 184 k-points): 23 s on 4 vCPUs (AMD EPYC).", "Our DFT code, r²SCAN single point with density of states (8 atoms, 243 k-points, 1,944-point k-mesh for the density of states): 16 s on 4 vCPUs (AMD EPYC).", "Our DFT code, r²SCAN+SOC single point with density of states (8 atoms, 243 k-points, 1,944-point k-mesh for the density of states): 27 s on 16 vCPUs (AMD EPYC).", "Together these used 32 vCPU-minutes."]}}